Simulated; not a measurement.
{"material": "amorphous SiO₂/largely crystalline HfO₂ with an oxide layer of 50% Pa and 50% Ta, at 3.6×10¹⁴ cations/cm²", "family": "thinner and thicker dipole layers between amorphous silica and largely crystalline hafnia", "design": {"dopant": "Ta", "codopant": "Pa", "share": 50, "cations": 4}, "added_cations_1e14_per_cm2": {"Pa": 1.81, "Ta": 1.81}, "method": "Learned potentials made this structure. NEP89 quenched the two films, and PET-MAD relaxed them, and then, with every mass set to 25 u, melted the middle of the stack at 5000 K, held it at 3200 K for 4.5 ps, cooled it to 1400 K in 9 ps and then to 100 K, and relaxed it. r²SCAN at 500 eV (PAW, Γ point, dipole correction) then relaxed it for up to 12 steps, towards 0.12 eV/Å. Atoms tagged 0 stayed where the potentials put them, and those tagged 2 moved as one body. The undoped stacks' and crystalline oxides' values were calculated beforehand in the DFT code, with the same PAW files. A threshold shift is the vacuum step of a blank, which is the same stack with a layer of HfO₂, less this stack's. The blank's layer has as many cations as this one. What HSE06 adds to the blank is taken from a blank with eight. No cell was tested for whether bonds still join the silica to the hafnia.", "check_against_measurements": "At this dose the method failed its check. With La, Al and Y, mean shifts from the blank were 0.165 V off, where predicting no shift gives 0.166, though the three came out in the measured order. From the stack with no layer, which wasn't the check's zero, they were 0.05 V off. The measured values were interpolated or scaled from other doses, and the other elements and quantities are unchecked at this one. No measured shift was compared for Pa. Measured with Ta alone, in other stacks: about +0.1 V from a cap of unknown dose (Sato et al., VLSI Symposium 2008).", "limits": "There is no silicon channel, gate metal or fixed charge, and the layer was put at the interface by hand. The potentials have no explicit long-range electrostatics. PET-MAD's energies favour large dipoles more than r²SCAN's do, so it probably exaggerates differences between layers. The slab's free faces can set its gap. The melt's height is fixed by an assumed volume for each oxide, which the added thickness mostly repeats.", "note": "This is one small glass. Its step scatters from glass to glass by 0.6 to 1.2 V, depending on the layer, so only the mean of many is a prediction. A state's shares are as the DFT code divides it among the atoms, and another division would give other shares.", "zero_of_the_shifts": "The blank only adds HfO₂ to HfO₂, which should shift nothing, yet its vacuum step lies 0.21 ± 0.05 V from that of the stack with no layer, for an unknown cause. So the zero of these shifts is unsure by about that much, and those from the blank were mostly more negative than the measured ones.", "threshold_shift_of_all_cells_V": {"mean": -0.216, "standard_error": 0.064, "cells": 125, "mean_from_the_stack_with_no_layer": -0.003}, "r2SCAN": {"vacuum_step_hafnia_less_silica_eV": -0.752, "slab_gap_eV": 2.053, "highest_filled_state_shares": {"O": 0.95, "Si": 0.0, "Hf": 0.03, "Pa": 0.02, "Ta": 0.01}, "lowest_empty_state_shares": {"O": 0.08, "Si": 0.0, "Hf": 0.0, "Pa": 0.91, "Ta": 0.0}, "threshold_shift_V": -0.603, "largest_force_left_eV_per_angstrom": 2.091, "dopants": {"Pa": {"effective_coordination_number": 5.28, "oxygen_bond_angstrom": 2.167, "share_of_its_oxygens_on_Si": 0.42, "share_of_its_oxygens_on_Hf": 0.58}, "Ta": {"effective_coordination_number": 4.72, "oxygen_bond_angstrom": 1.923, "share_of_its_oxygens_on_Si": 0.5, "share_of_its_oxygens_on_Hf": 0.6}}, "Si_O_Si_bridges": 40, "oxygens_on_one_Si": 15, "O_O_bonds": 0}, "structure_from_the_learned_potentials": {"cell_angstrom": [10.5, 10.5, 28.0], "elements": "O O O O O O Si Si O Si Si O Si Si O O O Si O O O O O Si O Si O O O O O O Si O O Si Si Si O Si O O O O Si O O O Si O O Si Si Si O Si O O O Si O Si O O O Si O O O Si O O O Hf O Hf O O Hf O O O O O Hf Hf O O O O O O Hf O Hf O O O O Hf O O O O O O Hf Hf Hf Hf O O Hf O O O Hf Hf O O O Hf O O O Hf Hf Hf O Hf O O O Hf Hf O O Hf O O O O O Hf O O O O O O Pa Ta Ta O O O Pa O", "tags": "01001011010111000000111110000110010111011001010100001110001000111111111121122112221212221211211211112221111212112222212221212222212112111211211111111111111111", "positions_angstrom": [[6.141, 8.973, 7.339], [7.819, 6.014, 17.223], [9.391, 1.949, 9.099], [10.166, 5.298, 6.293], [1.146, 7.73, 9.84], [6.963, 2.756, 8.452], [8.337, 3.21, 9.198], [1.813, 0.075, 13.081], [1.742, 6.793, 5.521], [5.104, 9.019, 10.328], [8.683, 5.002, 6.899], [5.854, 10.298, 11.006], [5.068, 8.253, 13.079], [2.489, 7.695, 13.736], [5.403, 3.307, 6.494], [3.148, 7.397, 7.698], [1.824, 9.548, 8.022], [3.17, 6.574, 6.293], [3.683, 3.306, 8.472], [4.172, 9.455, 9.089], [8.649, 6.126, 11.836], [10.402, 0.119, 19.251], [1.276, 5.284, 10.901], [2.127, 3.089, 8.79], [5.805, 7.617, 9.818], [0.199, 6.823, 6.044], [8.494, 9.266, 6.615], [4.538, 7.1, 5.565], [6.724, 8.22, 5.044], [2.009, 2.848, 10.377], [9.333, 2.748, 14.4], [7.877, 6.436, 6.678], [0.592, 8.653, 8.609], [1.013, 3.164, 7.777], [10.077, 9.801, 9.093], [9.023, 0.409, 9.585], [2.013, 6.725, 10.765], [8.056, 7.182, 12.905], [7.638, 0.006, 8.854], [6.426, 3.919, 11.495], [2.432, 9.355, 14.042], [3.407, 5.007, 6.545], [8.854, 4.558, 8.473], [1.984, 7.357, 12.253], [5.357, 8.448, 5.982], [6.476, 7.551, 12.835], [4.016, 9.436, 6.324], [0.507, 10.018, 12.322], [8.147, 7.855, 5.833], [7.968, 3.675, 6.214], [6.979, 1.038, 6.506], [7.304, 10.127, 7.327], [8.372, 1.46, 14.881], [5.071, 6.161, 9.787], [8.818, 0.28, 11.19], [4.506, 4.257, 7.461], [0.11, 7.644, 7.446], [5.345, 5.358, 8.374], [5.743, 5.251, 10.936], [3.329, 9.028, 7.773], [9.567, 7.525, 5.065], [6.842, 2.643, 6.842], [7.867, 3.554, 10.735], [5.189, 9.672, 13.882], [8.862, 0.303, 13.838], [9.389, 10.049, 12.528], [3.487, 6.343, 10.17], [8.59, 1.114, 16.434], [8.122, 6.28, 14.286], [1.371, 3.798, 11.53], [1.617, 7.014, 14.841], [10.384, 3.334, 12.002], [10.403, 3.56, 22.954], [0.882, 3.793, 17.972], [0.269, 7.88, 18.957], [10.402, 10.251, 21.429], [5.152, 9.133, 21.141], [3.275, 5.142, 19.333], [5.165, 9.03, 18.583], [5.151, 6.411, 20.942], [5.152, 3.881, 21.132], [6.9, 3.562, 22.951], [2.213, 2.408, 18.476], [8.652, 9.136, 21.136], [5.271, 1.879, 18.898], [6.902, 5.0, 21.422], [10.404, 6.367, 22.894], [10.4, 1.118, 22.906], [2.201, 10.402, 16.863], [1.651, 9.131, 21.137], [7.193, 2.34, 18.623], [3.644, 10.458, 19.317], [1.651, 7.659, 22.526], [9.83, 7.442, 16.403], [6.555, 5.614, 15.581], [8.653, 3.886, 21.14], [4.178, 1.568, 14.6], [1.264, 1.215, 14.086], [6.472, 7.598, 18.955], [5.426, 2.801, 15.861], [5.159, 1.16, 20.945], [8.652, 6.413, 20.939], [3.399, 8.807, 22.956], [5.075, 4.43, 14.936], [4.932, 9.048, 16.655], [5.222, 6.296, 16.825], [8.214, 4.047, 17.97], [1.652, 2.412, 22.53], [8.6, 0.792, 18.45], [5.151, 7.66, 22.529], [8.425, 9.326, 17.903], [9.858, 4.579, 16.719], [10.404, 4.998, 21.423], [3.402, 6.364, 22.898], [1.656, 6.408, 20.94], [10.4, 8.808, 22.953], [3.402, 10.245, 21.428], [3.818, 10.352, 15.786], [6.901, 6.368, 22.897], [6.902, 8.809, 22.954], [8.653, 1.166, 20.945], [1.899, 6.737, 18.944], [1.654, 3.879, 21.136], [6.928, 4.938, 19.341], [3.403, 3.558, 22.953], [3.403, 4.997, 21.423], [8.651, 7.663, 22.524], [5.153, 2.414, 22.527], [3.404, 1.116, 22.897], [5.131, 5.774, 18.681], [1.648, 1.159, 20.948], [6.57, 0.01, 19.23], [4.062, 7.314, 13.927], [6.902, 10.251, 21.43], [8.946, 4.485, 12.885], [0.064, 5.129, 19.293], [4.85, 1.123, 17.097], [8.652, 2.413, 22.531], [1.518, 3.332, 15.918], [5.37, 2.703, 11.44], [6.906, 1.118, 22.905], [0.033, 4.971, 14.121], [9.75, 2.652, 18.38], [1.788, 0.559, 18.682], [3.671, 7.657, 18.838], [7.217, 3.782, 16.223], [8.908, 8.526, 12.727], [7.0, 4.083, 12.992], [2.171, 3.622, 12.947], [6.775, 1.7, 14.553], [8.737, 7.488, 18.568], [0.851, 3.062, 14.276], [0.271, 6.051, 15.822], [1.599, 5.743, 17.202], [5.01, 3.6, 17.863], [3.044, 0.613, 12.192], [5.124, 1.031, 12.685], [4.299, 8.506, 11.67]]}, "structure_after_r2SCAN": {"cell_angstrom": [10.5, 10.5, 28.0], "elements": "O O O O O O Si Si O Si Si O Si Si O O O Si O O O O O Si O Si O O O O O O Si O O Si Si Si O Si O O O O Si O O O Si O O Si Si Si O Si O O O Si O Si O O O Si O O O Si O O O Hf O Hf O O Hf O O O O O Hf Hf O O O O O O Hf O Hf O O O O Hf O O O O O O Hf Hf Hf Hf O O Hf O O O Hf Hf O O O Hf O O O Hf Hf Hf O Hf O O O Hf Hf O O Hf O O O O O Hf O O O O O O Pa Ta Ta O O O Pa O", "tags": "01001011010111000000111110000110010111011001010100001110001000111111111121122112221212221211211211112221111212112222212221212222212112111211211111111111111111", "positions_angstrom": [[6.141, 8.973, 7.339], [7.78, 5.872, 16.909], [9.391, 1.949, 9.099], [10.166, 5.298, 6.293], [1.131, 7.676, 9.795], [6.963, 2.756, 8.452], [8.327, 3.207, 9.216], [1.833, -0.074, 12.821], [1.742, 6.793, 5.521], [5.157, 8.938, 10.276], [8.683, 5.002, 6.899], [5.91, 10.212, 10.931], [5.106, 8.054, 13.148], [2.421, 7.589, 13.616], [5.403, 3.307, 6.494], [3.148, 7.397, 7.698], [1.824, 9.548, 8.022], [3.17, 6.574, 6.293], [3.683, 3.306, 8.472], [4.172, 9.455, 9.089], [8.629, 6.085, 11.699], [10.305, 0.016, 18.957], [1.348, 5.124, 10.621], [2.321, 2.466, 8.554], [5.889, 7.586, 9.703], [0.199, 6.823, 6.044], [8.494, 9.266, 6.615], [4.538, 7.1, 5.565], [6.724, 8.22, 5.044], [1.843, 2.577, 10.074], [9.339, 2.673, 14.11], [7.877, 6.436, 6.678], [0.592, 8.653, 8.609], [1.637, 1.723, 7.382], [10.077, 9.801, 9.093], [9.034, 0.409, 9.566], [2.014, 6.607, 10.627], [8.163, 7.046, 12.904], [7.638, 0.006, 8.854], [6.412, 3.974, 11.566], [2.456, 9.254, 13.826], [3.407, 5.007, 6.545], [8.854, 4.558, 8.473], [2.003, 7.178, 12.129], [5.357, 8.448, 5.982], [6.503, 7.152, 13.335], [4.016, 9.436, 6.324], [0.504, 9.793, 12.14], [8.147, 7.855, 5.833], [7.968, 3.675, 6.214], [6.979, 1.038, 6.506], [7.304, 10.127, 7.327], [8.355, 1.415, 14.632], [5.095, 6.158, 9.765], [8.824, 0.316, 11.165], [4.506, 4.257, 7.461], [0.11, 7.644, 7.446], [5.345, 5.358, 8.374], [5.731, 5.277, 10.95], [3.329, 9.028, 7.773], [9.567, 7.525, 5.065], [6.842, 2.643, 6.842], [7.841, 3.562, 10.756], [5.231, 9.55, 13.79], [8.981, 0.175, 13.781], [9.405, 9.965, 12.422], [3.519, 6.355, 10.072], [8.453, 1.102, 16.193], [8.617, 6.139, 14.235], [1.394, 3.623, 11.229], [1.373, 7.056, 14.653], [10.398, 3.223, 11.715], [10.312, 3.414, 22.646], [0.792, 3.673, 17.637], [0.151, 7.766, 18.779], [10.31, 10.104, 21.12], [5.061, 8.986, 20.833], [3.155, 5.005, 19.0], [5.056, 8.879, 18.341], [5.06, 6.264, 20.634], [5.061, 3.734, 20.824], [6.808, 3.415, 22.643], [2.082, 2.259, 18.167], [8.56, 8.989, 20.827], [5.173, 1.729, 18.633], [6.81, 4.853, 21.114], [10.313, 6.22, 22.585], [10.308, 0.971, 22.597], [2.098, 10.225, 16.598], [1.559, 8.984, 20.828], [7.073, 2.227, 18.335], [3.561, 10.341, 19.02], [1.56, 7.512, 22.217], [9.726, 7.428, 16.305], [6.516, 5.486, 15.187], [8.561, 3.739, 20.831], [4.132, 1.434, 14.352], [1.289, 1.092, 13.78], [6.365, 7.447, 18.637], [5.317, 2.727, 15.635], [5.068, 1.013, 20.636], [8.56, 6.267, 20.631], [3.307, 8.66, 22.648], [4.972, 4.297, 14.631], [4.81, 8.888, 16.422], [5.224, 6.116, 16.477], [8.106, 3.912, 17.651], [1.56, 2.265, 22.222], [8.497, 0.68, 18.208], [5.06, 7.513, 22.22], [8.311, 9.23, 17.703], [9.767, 4.401, 16.335], [10.312, 4.851, 21.114], [3.311, 6.218, 22.589], [1.565, 6.261, 20.631], [10.309, 8.662, 22.644], [3.31, 10.098, 21.119], [3.739, 10.217, 15.576], [6.81, 6.221, 22.588], [6.811, 8.662, 22.646], [8.561, 1.019, 20.636], [1.762, 6.599, 18.629], [1.562, 3.732, 20.827], [6.828, 4.811, 19.022], [3.312, 3.412, 22.644], [3.311, 4.85, 21.114], [8.56, 7.517, 22.216], [5.062, 2.267, 22.218], [3.313, 0.97, 22.589], [5.035, 5.644, 18.351], [1.556, 1.012, 20.639], [6.452, -0.102, 18.943], [3.969, 7.195, 13.921], [6.811, 10.104, 21.121], [9.064, 4.389, 12.686], [0.009, 5.022, 18.97], [4.78, 0.992, 16.819], [8.561, 2.266, 22.223], [1.559, 3.162, 15.654], [5.425, 2.718, 11.522], [6.815, 0.972, 22.596], [0.22, 4.83, 13.782], [9.655, 2.57, 18.105], [1.688, 0.416, 18.404], [3.569, 7.496, 18.528], [7.111, 3.659, 15.903], [8.733, 8.504, 12.553], [7.043, 4.284, 13.022], [2.228, 3.433, 12.616], [6.776, 1.614, 14.151], [8.63, 7.364, 18.311], [0.92, 2.951, 14.001], [0.013, 6.011, 15.53], [1.399, 5.659, 16.844], [4.9, 3.47, 17.561], [3.094, 0.389, 11.929], [5.142, 0.906, 12.573], [4.516, 8.269, 11.649]]}, "run_times": ["melt and quench of 2 cells with the learned potential PET-MAD, 64 runs (158 atoms): 1,996 to 6,061 s each on 4 vCPUs (AMD EPYC, Intel Xeon).", "r²SCAN relaxation, 128 runs (158 atoms): 222 to 3,724 s each on 16 vCPUs (AMD EPYC, Intel Xeon).", "HSE06 single point, 4 runs (158 atoms): 370 to 707 s each on 16 vCPUs (AMD EPYC, Intel Xeon)."]}